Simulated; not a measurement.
{"formula": "TaNi5Pt6", "space_group": "Cmmm", "property": "orbital make-up of the electronic states", "method": {"name": "r²SCAN, with Löwdin's projections of the states", "program": "our DFT code", "known_error": "In our tests on 61 crystals, our DFT code and VASP agreed within 0.05 eV on a centre and 1 point on a share nine times in ten, but another choice of orbitals often changes a share by 10 to 60% of itself, and typically moves a centre by 0.1 eV, or by 0.3 for an early metal's d and 0.7 for a metal's p."}, "notes": ["Our DFT code projects the states on free atoms' orbitals, made orthogonal by Löwdin's method, and our own script averages over energy, so counts and shares are approximate.", "A shell's centre is the mean energy of the middle 80% of its filled states, over all its element's atoms, and its marks are the means around their 10% and 90% points. Its count includes its share of the bonds, so a formally empty shell has one too.", "Energies are from the Fermi level, and states are counted down to −12 eV, or −17 for Ta 5d. A shell may have gaps between its marks, so its centre is a mean and needn't be a level. Weight in a distant band can pull a mark far out, and the centre too.", "Densities of states are of both spins, and are converged to about 5%, except beside narrow peaks and in dips. Those at the Fermi level are averaged over about 0.1 eV, so beside a steep edge they take in its tail.", "The rest of the states lies in shells that aren't named, such as most elements' outer s, or in no orbital, as between the atoms. Most metals' empty p shells aren't projected on, so their neighbours' counts and shares take in part of that weight.", "These states are calculated without spin–orbit coupling, which would split Pt 5d and Ta 5d.", "The remaining notes are on the crystal's structure and ground state.", "r²SCAN can give a metal moments that are too large, or that the real one lacks, and can choose the wrong order."], "values": {"filled_shells": {"Ta 5d": {"electrons_per_atom": 3.9, "centre_eV": -4.01, "lower_mark_eV": -6.6, "upper_mark_eV": -1.1}, "Ni 3d": {"electrons_per_atom": 8.8, "centre_eV": -1.94, "lower_mark_eV": -4.2, "upper_mark_eV": -0.6}, "Pt 5d": {"electrons_per_atom": 9.0, "centre_eV": -3.95, "lower_mark_eV": -6.2, "upper_mark_eV": -1.2}}, "states_at_the_fermi_level_per_eV_per_atom": 0.78, "mean_states_per_eV_per_atom_in_ranges_from_the_fermi_level": {"−1.5 to 0 eV": 1.45, "−0.3 to 0 eV": 0.85, "0 to 0.3 eV": 0.87, "0 to 1.5 eV": 0.57}, "shares_at_the_fermi_level_percent": {"Ni 3d": 58, "Pt 5d": 29, "Ta 5d": 3, "the rest": 9}, "states_at_the_fermi_level_per_eV_per_atom_of_its_element": {"Ta 5d": 0.26, "Ni 3d": 1.09, "Pt 5d": 0.46}}, "structure": {"cell": {"a": 3.854, "b": 11.509, "c": 7.358}, "sites": [["Ta", "2a", 0, 0, 0], ["Ni", "2d", 0, 0, 0.5], ["Ni", "4i", 0, 0.3333, 0], ["Ni", "4j", 0, 0.3399, 0.5], ["Pt", "4l", 0, 0.5, 0.2497], ["Pt", "8n", 0, 0.1686, 0.2544]], "relaxed_in": "r²SCAN", "starting_structure": "a calculated one from the Open Quantum Materials Database"}, "ground_state": {"method": "r²SCAN", "program": "our DFT code", "energy_above_hull_meV_per_atom": 6, "magnetic_order": "ferromagnetic"}, "notes_on_the_results": {"notes": ["Within 1.5 eV of the Fermi level the density of states, per eV and atom and averaged over about 0.1 eV, is highest (2.00) at −1.45 eV. Within 1.5 eV of the Fermi level it is lowest (0.37) at +1.20 eV."]}, "run_times": {"this_property": ["Our DFT code, r²SCAN single point with density of states (12 atoms, 500 k-points, 2,916-point k-mesh for the density of states, spin-polarised): 2.0 min on 16 vCPUs (AMD EPYC)."]}}